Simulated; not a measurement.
{"formula": "Li2MnCr3O8", "space_group": "C2/m", "property": "relaxed structure and formation energy", "method": {"name": "r²SCAN+U (U = 1.7 eV on Mn and 1 eV on Cr)", "program": "dft", "known_error": "On oxides and halides with a U in our tests, it missed measured formation enthalpies by 0.03 eV per atom and volumes by 1% on average. Its competing phases and elements may have used any of our builds. Put on one zero, their energies agreed within 0.13 meV per atom in nine of ten, but about one magnetic run in fifty ended in another state."}, "notes": ["A learned potential took the relaxation's first steps, and DFT finished it. No distortion of lower symmetry was looked for, except any that an order of spins or orbitals brings, so the crystal may be unstable against one.", "The hull is built from a list of measured and predicted phases of these elements, in the same method. Most of those were relaxed by a learned potential and then loosely by DFT, which in a few left the potential's cell as it was.", "The energies of the metals with a U, and of O₂, F₂ and Cl₂, each have a shift that is fitted to measured formation enthalpies.", "A label such as Cr1 counts that element's sites, in the structure's order.", "The formation energy is relative to bcc Li, Mn's fitted energy, Cr's fitted energy and O₂'s fitted energy.", "r²SCAN+U can choose the wrong magnetic order, or give one to a crystal that really has none.", "With a U, an order of the d orbitals can distort a crystal far more than it really does."], "caution": "Some of these results are doubtful; see the notes after them.", "structure": {"cell": {"a": 9.991, "b": 5.831, "c": 5.786, "beta": 125.32}, "sites": [["Li", "4i", 0.374, 0, 0.1186], ["Mn", "2a", 0, 0, 0], ["Cr", "2c", 0, 0, 0.5], ["Cr", "4f", 0.25, 0.25, 0.5], ["O", "4i", 0.234, 0, 0.2535], ["O", "4i", 0.2428, 0, 0.7087], ["O", "8j", 0.0118, 0.2239, 0.2536]], "relaxed_in": "r²SCAN+U (U = 1.7 eV on Mn and 1 eV on Cr)", "before_relaxation": {"source": "a calculated one from the Alexandria database", "space_group": "R-3m", "cell": {"a": 5.944, "c": 14.391}, "sites": [["Li", "6c", 0, 0, 0.3736], ["Mn", "3a", 0, 0, 0], ["Cr", "9d", 0.5, 0, 0.5], ["O", "6c", 0, 0, 0.2343], ["O", "18h", 0.1479, 0.8521, 0.0849]]}}, "values": {"formation_energy_eV_per_atom": -2.246, "energy_above_hull_meV_per_atom": 12, "band_gap_eV": 0.0, "states_at_fermi_level_per_eV_per_atom": 0.07, "unenhanced_sommerfeld_coefficient_mJ_per_K2_per_mol_of_atoms": 0.16, "density_g_per_cm3": 4.26, "volume_Å3_per_atom": 9.82, "magnetic_order": "ferrimagnetic", "kind_of_order_is_decided_in_this_method": false, "net_moment_μB_per_formula_unit": 5.0, "dimensions_of_bonding": 3, "is_polar": false, "nearest_neighbours_Å": {"Mn–O": 1.91, "Cr–O": 1.92, "Li–O": 1.94}, "neighbours": {"Li": "4 O (1 at 1.94 and 3 at 1.96 Å) [LiO₄ tetrahedron]", "Mn": "6 O (2 at 1.91 and 4 at 1.92 Å) [MnO₆ octahedron, angles 85 to 95°]", "Cr1": "6 O at 1.99 Å [CrO₆ octahedron, angles 82 to 98°]", "Cr2": "6 O (2 at 1.92, 2 at 1.95 and 2 at 1.98 Å) [CrO₆ octahedron, angles 82 to 98°]", "O1 and O3": "1 Mn at 1.91 to 1.92 Å, 1 Li at 1.96 Å and 2 Cr at 1.95 to 1.99 Å", "O2": "3 Cr (2 at 1.92 and 1 at 1.99 Å) and 1 Li at 1.94 Å"}, "shortest_distances_of_other_pairs_Å": {"Cr–Cr": 2.89, "Mn–Cr": 2.89, "Li–Cr": 3.36, "Li–Mn": 3.39, "Li–Li": 3.49}, "lowest_mixture_of_other_formulas": [{"formula": "LiMnCrO4", "space_group": "Imma", "share_of_atoms": 0.5, "formation_energy_eV_per_atom": -2.232, "structure_is_from": "the Materials Project"}, {"formula": "Cr2O3", "space_group": "R-3c", "share_of_atoms": 0.238, "formation_energy_eV_per_atom": -2.375, "structure_is_from": "the Materials Project"}, {"formula": "Li2CrO4", "space_group": "R-3", "share_of_atoms": 0.167, "formation_energy_eV_per_atom": -2.08, "structure_is_from": "the Materials Project"}, {"formula": "LiCrO2", "space_group": "R-3m", "share_of_atoms": 0.095, "formation_energy_eV_per_atom": -2.41, "structure_is_from": "the Materials Project"}], "energy_above_that_mixture_meV_per_atom": 12}, "notes_on_the_results": {"notes": ["The states at the Fermi level are averaged over about 0.1 eV. Its bands overlap so little that this average may be what gives it most of them, so they and the Sommerfeld coefficient are only rough.", "The crystal's relaxation began in space group R-3m with 14 atoms in the primitive cell, and didn't keep that symmetry.", "Through its 4 O, Li shares corners with 3 Mn and 9 Cr. Through its 6 O, Mn shares edges with 6 Cr, and corners with 6 Li. Through its 6 O, each Cr shares edges with 2 Mn and 4 Cr, and corners with 6 Li.", "Another structure of this formula, one from the Materials Project in space group P4_32_12, lies 2 meV per atom below the crystal, which counts as a tie, and has nearly the same volume.", "The magnetic order is undecided, since the lowest states are too close to rank with confidence.", "Against the structure on which the magnetic orders were first compared, the lowest one's relaxation strains the crystal by up to 1.1% and shifts atoms by up to 0.07 Å.", "Occupations of the d shells' natural orbitals, out of 1 for each spin, with U = 1 eV on Cr and 1.7 eV on Mn: Mn, majority 1.00, 0.99 × 2, 0.52, 0.49 and minority 0.34, 0.31, 0.12, 0.11 × 2; Cr2, majority 0.98, 0.97, 0.68, 0.39, 0.34 and minority 0.29, 0.28, 0.13, 0.11, 0.10; Cr1, majority 0.99, 0.97 × 2, 0.31, 0.30 and minority 0.25 × 2, 0.10, 0.09 × 2.", "The electrons with a U may settle in several states, and this is the lowest that a search found in this cell. The orbitals with a U have less symmetry than the starting structure, and the atoms were free to follow.", "It has no gap, as the valence and conduction bands overlap, by at least 0.07 eV.", "The crystal comes out as a metal with its U, which suits insulators: a U favours moments, and an order of charges or orbitals that would open a gap can be missed."]}, "run_times": {"relaxation_and_ground_state": ["The learned potential PET-OMat, first guess at the structure, which DFT may not use (14 atoms): 13 s on 4 vCPUs (AMD EPYC).", "r²SCAN+U single point, 20 runs (14 atoms, spin-polarised): from 14 s (48 k-points, light settings) to 39 s (4×4×4 k-mesh) on 4 vCPUs (Intel Xeon), summing to 8.9 min.", "r²SCAN+U single point, 12 runs (spin-polarised): from 10 s (28 atoms, 108 k-points, light settings) to 2.1 min (28 atoms, 392 k-points) on 16 vCPUs, summing to 7.3 min.", "r²SCAN+U search for the lowest filling of the orbitals, 3 runs (14 atoms, 16 k-points, spin-polarised, light settings): 16 s to 4.1 min each on 4 vCPUs (Intel Xeon), summing to 5.4 min.", "r²SCAN+U relaxation, 5 runs (spin-polarised): from 24 s (14 atoms, 7×7×7 k-mesh, 7 steps) to 2.9 min (28 atoms, 160 k-points, 17 steps) on 16 vCPUs (Intel Xeon), summing to 7.3 min.", "r²SCAN+U single point (14 atoms, 6×6×6 k-mesh, light settings): 22 s on 4 vCPUs (Intel Xeon).", "r²SCAN+U single point with band energies, 4 runs (14 atoms, 784 k-points, spin-polarised): from 27 s (bands at 30 k-points) to 49 s (bands at 418 k-points) on 16 vCPUs (Intel Xeon), summing to 2.6 min.", "Together these used 5.6 vCPU-hours."]}}